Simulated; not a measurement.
{"formula": "Ba2Pt6CuSi", "space_group": "R-3m", "property": "optical response and colour of a metal", "method": {"name": "r²SCAN", "program": "dft", "known_error": "In our tests on 21 metals, its reflectance near 633 nm missed the measured one by 4 percentage points in the median, but by 19 to 28 in copper, TiN and AuAl₂, and in an earlier test by 38 in VN."}, "notes": ["The spectrum is that of independent particles, without local fields or spin–orbit coupling. The free electrons' damping isn't calculated, but taken as 0.1 eV. The transitions between bands are smeared by 0.1 eV, and their lifetimes, which would smooth peaks and dips, are left out.", "A reflectance is a flat surface's at normal incidence, and the colour is that of its mirror reflection in daylight. They and ε are means over polarisations. The film is free-standing and has that mean ε, and the sunlight is AM1.5G. The sphere is far smaller than the wavelength, and a value for a range is a mean over photon energy.", "The lowest plasmon is taken as the first energy at which ε₁ rises through zero with an ε₂ under 2, or under 5 if that zero is sharp. The strongest peak of energy loss can lie far higher. Over 8 eV ε₁ often grazes zero, so the plasmon can be many eV wide, and another zero could have counted. Its energy hasn't been tested against measurement."], "structure": {"cell": {"a": 6.834, "c": 15.419}, "sites": [["Ba", "6c", 0, 0, 0.1997], ["Pt", "18h", 0.1322, 0.8678, 0.621], ["Cu", "3a", 0, 0, 0], ["Si", "3b", 0, 0, 0.5]], "relaxed_in": "r²SCAN", "starting_structure": "a calculated one from the Alexandria database"}, "values": {"unscreened_plasma_energy_of_free_electrons_eV": 2.59, "least_unscreened_plasma_energy_over_polarisations_eV": 1.14, "polarisation_of_plasmon_and_onset": "across c", "lowest_plasmon_eV": 21.5, "interband_onset_eV": null, "reflectance_percent": {"450 nm": 52, "550 nm": 52, "633 nm": 54, "650 nm": 54}, "permittivity_at_633_nm": {"ε1": -0.84, "ε2": 20}, "interband_ε2": {"0.5 eV": 25, "0.75 eV": 30, "1 eV": 36, "1.25 eV": 35, "1.5 eV": 28, "2 eV": 19, "3 eV": 13, "5 eV": 5.7}, "plasmonic_quality_−ε1/ε2_at_633_nm": 0.04, "colour_CIELAB": {"L*": 78, "a*": 1, "b*": 1, "C*": 1}, "sunlight_absorbed_by_an_opaque_piece_percent": 44, "daylight_through_a_10_nm_film_percent": 26, "width_of_hyperbolic_range_eV": 0.0, "absorption_of_a_small_sphere_in_water_um2_per_um3": {"400 to 700 nm": 15, "700 to 1350 nm": 4.2}, "mean_interband_ε2_from_800_to_2500_nm": 32}, "ground_state": {"method": "r²SCAN", "program": "dft", "energy_above_hull_meV_per_atom": 81, "magnetic_order": "none"}, "notes_on_the_results": {"notes": ["The free electrons' plasma energy is 2.59 eV (3.1 across c and 1.1 along c). The plasmon is given for light polarised across c, where the crystal conducts best. That polarisation's ε₁ first rises through zero at 0.45 eV, but with an ε₂ of 43 that is too damped to count as a plasmon. The lowest zero that is sharp, or has little loss, is the plasmon at 21.50 eV.", "Up to 8 eV, the mean ε₂ of the transitions between bands has a local peak of 39 at 0.9 eV. For light polarised across c, the ε₂ of the transitions between bands is already over 1 at 0.3 eV, the lowest energy that is looked at, so no onset is given. A clear window, in which it stays under 1 just above the plasmon, is looked for only where the plasmon lies under 5 eV.", "At 633 nm, by axis, ε is −5.3 + 23i across c and 8.0 + 13i along c. Depending on the polarisation, it reflects 61% across c and 41% along c, a contrast of 20 points.", "The absorption of a small sphere of it in water has no strong, clear peak between 0.5 and 5 eV, but rises to 74 μm² per μm³ by 5 eV. The sphere's plasmon needs ε₁ near −3.5 and a small ε₂.", "From 1.35 eV to 3.42 eV, ε₁ is negative for one polarisation and positive for another, and that is the widest of several such stretches. But to count as hyperbolic it has to be larger in size than ε₂ in both, and no such range is 0.05 eV wide. Within that stretch it comes nearest at 3.00 eV, where ε is −5.6 + 11i across c and 7.8 + 16i along c."]}, "run_times": {"this_property": ["r²SCAN single point with independent-particle optics (10 atoms, 7×7×7 k-mesh, 176 bands, k·p interpolation between the k-points): 2.0 min on 4 vCPUs (Intel Xeon)."]}}